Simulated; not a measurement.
{"formula": "MnIr3", "space_group": "I4/mmm", "property": "orbital make-up of the electronic states", "method": {"name": "r²SCAN, with Löwdin's projections of the states", "program": "our DFT code", "known_error": "In our tests on 61 crystals, our DFT code and VASP agreed within 0.05 eV on a centre and 1 point on a share nine times in ten, but another choice of orbitals often changes a share by 10 to 60% of itself, and typically moves a centre by 0.1 eV, or by 0.3 for an early metal's d and 0.7 for a metal's p."}, "notes": ["Our DFT code projects the states on free atoms' orbitals, made orthogonal by Löwdin's method, and our own script averages over energy, so counts and shares are approximate.", "A shell's centre is the mean energy of the middle 80% of its filled states, over all its element's atoms, and its marks are the means around their 10% and 90% points. Its count includes its share of the bonds, so a formally empty shell has one too.", "Energies are from the Fermi level, and states are counted down to −12 eV. A shell may have gaps between its marks, so its centre is a mean and needn't be a level. Weight in a distant band can pull a mark far out, and the centre too.", "Densities of states are of both spins, and are converged to about 5%, except beside narrow peaks and in dips. Those at the Fermi level are averaged over about 0.1 eV, so beside a steep edge they take in its tail.", "The rest of the states lies in shells that aren't named, such as most elements' outer s, or in no orbital, as between the atoms. Most metals' empty p shells aren't projected on, so their neighbours' counts and shares take in part of that weight.", "These states are calculated without spin–orbit coupling, which would split Ir 5d.", "The remaining notes are on the crystal's structure and ground state.", "r²SCAN can give a metal moments that are too large, or that the real one lacks, and can choose the wrong order."], "structure": {"cell": {"a": 3.809, "c": 15.359}, "sites": [["Mn", "4e", 0, 0, 0.1237], ["Ir", "4c", 0, 0.5, 0], ["Ir", "4d", 0, 0.5, 0.25], ["Ir", "4e", 0, 0, 0.3744]], "relaxed_in": "r²SCAN", "starting_structure": "a calculated one from the Alexandria database"}, "values": {"filled_shells": {"Mn 3d": {"electrons_per_atom": 5.6, "centre_eV": -2.91, "lower_mark_eV": -5.5, "upper_mark_eV": -0.9}, "Ir 5d": {"electrons_per_atom": 7.9, "centre_eV": -3.57, "lower_mark_eV": -6.3, "upper_mark_eV": -0.8}}, "states_at_the_fermi_level_per_eV_per_atom": 0.87, "mean_states_per_eV_per_atom_in_ranges_from_the_fermi_level": {"−1.5 to 0 eV": 1.07, "−0.3 to 0 eV": 0.88, "0 to 0.3 eV": 0.88, "0 to 1.5 eV": 0.75}, "shares_at_the_fermi_level_percent": {"Ir 5d": 76, "Mn 3d": 16, "the rest": 8}, "states_at_the_fermi_level_per_eV_per_atom_of_its_element": {"Mn 3d": 0.57, "Ir 5d": 0.88}}, "ground_state": {"method": "r²SCAN", "program": "our DFT code", "energy_above_hull_meV_per_atom": 12, "magnetic_order": "antiferromagnetic"}, "notes_on_the_results": {"notes": ["Within 1.5 eV of the Fermi level the density of states, per eV and atom and averaged over about 0.1 eV, is highest (1.31) at −1.45 eV. Within 1.5 eV of the Fermi level it is lowest (0.54) at +0.60 eV."]}, "run_times": {"this_property": ["Our DFT code, r²SCAN single point with density of states (8 atoms, 10×10×10 k-mesh, 18×18×18 k-mesh for the density of states, spin-polarised): 1.9 min on 16 vCPUs (AMD EPYC)."]}}